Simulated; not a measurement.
{"formula": "CrNiSi", "space_group": "Pnma", "property": "dilute substitutional solute", "of": {"solute": "Hf"}, "method": {"name": "r²SCAN supercell, relaxed in a fixed cell and corrected for its strain", "program": "dft", "known_error": "In pure non-magnetic metals, plain r²SCAN missed 22 measured heats of solution by 0.13 eV on average and up to 0.5, 32 changes of volume by 0.6 Å³ and up to 3.8, with transition metals' the worst, and 18 bindings with a vacancy by 0.07 eV and up to 0.2, and all three heats at saturation were 0.3 to 0.7 eV too high; no compound was checked; no magnet was checked in this functional."}, "notes": ["One atom of Hf took the place of one of Cr or Ni or Si in an antiferromagnetic supercell of 72 atoms that repeats every 9.7 Å, and the atoms were relaxed in the fixed cell. Each of six unlike sites was calculated.", "The remaining notes are on the crystal's structure and ground state.", "r²SCAN can give a metal moments that are too large, or that the real one lacks, and can choose the wrong order.", "r²SCAN's large moments on Cr made several metals' volumes over 5% too large in our tests."], "caution": "The crystal's structure or ground state is in some doubt; see the notes after the results.", "values": {"replaces": "Cr", "heat_of_solution_from_its_element_eV": -1.31, "chemical_potential_of_the_replaced_atom_for_that_heat_from_its_element_eV": -0.33, "heat_of_solution_at_saturation_eV": 0.51, "change_of_volume_Å3_per_solute_atom": 7.6}, "structure": {"cell": {"a": 5.879, "b": 3.684, "c": 6.808}, "sites": [["Cr", "4c", 0.0178, 0.25, 0.1774], ["Ni", "4c", 0.1541, 0.25, 0.5624], ["Si", "4c", 0.2741, 0.25, 0.8769]], "relaxed_in": "r²SCAN", "starting_structure": "a calculated one from the Materials Project"}, "ground_state": {"method": "r²SCAN", "program": "dft", "energy_above_hull_meV_per_atom": 0, "magnetic_order": "antiferromagnetic"}, "notes_on_the_results": {"notes": ["Its heat of solution on Cr is −1.31 eV, counted from hcp Hf (space group P6_3/mmc), so dissolving it gives off heat. That is for the growth of the host that favours the solute most, with a chemical potential, counted from the element at 0 K, of −0.33 eV for Cr, in equilibrium with solid NiSi from the Materials Project. The heat would be −1.24 eV on Cr, 1.88 eV on Ni, 1.90 eV on Si, 2.04 eV on Si and 2.06 eV on Ni, in the growth that favours each. So those differences needn't be site preferences. The Hf prefers the site of Cr to that of Ni by 3.28 eV where the host is grown poorest in Cr, the site of Cr to that of Ni by 3.02 eV where it is poorest in Ni, and the site of Cr to that of Si by 2.89 eV where it is poorest in Si. At saturation the heat on Cr is 0.51 eV, with chemical potentials, counted from the elements at 0 K, of −1.50 eV for Hf and 0.00 eV for Cr, in equilibrium with elemental Cr and solid Hf₃Ni₄Si₄ (structure by analogy). That heat depends on how stable solid Hf₃Ni₄Si₄ really is, for which only a predicted structure was used. The higher the heat at saturation, the less dissolves.", "With the Hf on Cr, relaxing moves the nearest atoms: 5 Si by 0.09 Å outwards; 6 Ni by 0.02 Å outwards on average; 2 Cr by 0.01 Å inwards. The Hf ends 0.04 Å off the site, and as nearest neighbours has 5 Si at 2.65 to 2.68 Å, 6 Ni at 2.72 to 2.81 Å and 4 Cr at 3.06 to 3.13 Å. By the cell's stress and the host's bulk modulus, each atom of Hf would swell the crystal by 7.6 Å³, or 62% of a mean atom's volume. For the fixed cell's strain, 0.02 eV has been taken off its energy there. For a large misfit, larger cells changed the heats by up to 0.2 eV in our three tests, and may change them by more. The Hf itself has next to no moment. The cell has a net moment of 2.46 μB.", "On Cr the Hf would change the volume by +7.9 Å³, has next to no moment, and has 5 Si at 2.65 Å, 6 Ni at 2.73 to 2.81 Å and 4 Cr at 3.10 Å. On Ni it would change the volume by +16.4 Å³, has next to no moment, and has 4 Si at 2.52 to 2.54 Å, 6 Cr at 2.70 to 2.81 Å and 2 Ni at 2.75 Å. On Si it would change the volume by +12.6 Å³, has next to no moment, and has 4 Ni at 2.40 to 2.49 Å and 5 Cr at 2.62 to 2.79 Å. On Si it would change the volume by +13.1 Å³, has next to no moment, and has 4 Ni at 2.41 to 2.50 Å and 5 Cr at 2.61 to 2.80 Å.", "No site between the atoms was calculated. Each cell was relaxed again after the Hf had been pushed 0.3 Å off its place, so that no symmetry could hold it. That gained no more than 0.02 eV. A lower form may still have been missed. Zero-point motion and the entropy of vibrations are left out.", "The remaining notes are on the crystal's structure and ground state.", "In its magnetic order, a distortion shifts atoms by up to 0.02 Å, which is averaged out in the structure that is given."]}, "run_times": {"this_property": ["Choice of a supercell: 2 s on 16 vCPUs (AMD EPYC).", "r²SCAN single point, 9 runs (spin-polarised): from 5.5 min (24 atoms, 525 k-points) to 31 min (72 atoms, 175 k-points) on 16 vCPUs (Intel Xeon), summing to 2.6 h.", "r²SCAN relaxation in a fixed cell, 18 runs (72 atoms, 3×3×3 k-mesh, spin-polarised): from 4.5 min (5 steps) to 9.0 min (6 steps) on 16 vCPUs, summing to 1.9 h.", "Together these used 72 vCPU-hours.", "Its runs, timed or not, include those on the perfect crystal, but not any shared ones behind its elements' energies and its competing phases."]}}